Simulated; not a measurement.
{"formula": "GeS2", "space_group": "P2_1/c", "property": "one free layer's structure and bands, and the energy to peel it off the crystal", "method": {"name": "r²SCAN+rVV10, with HSE06 for the gap that is marked so", "program": "dft", "known_error": "In our tests its exfoliation energies lay within the wide scatter of measurements for three crystals and 35% under the one measurement for a fourth, the gaps of 11 monolayers were on average a fifth narrower than tunnelling spectra give on a substrate (which itself narrows them), and the ionisation energies of three dichalcogenides were within 0.15 eV of the usual values on a substrate, so that with the narrow gaps their affinities came out 0.4 to 0.6 eV too large, while wide-gap BN's ionisation energy was 1.5 eV too small. Those tests were all without HSE06."}, "notes": ["The layer's values leave out spin–orbit coupling.", "The shortest contact between the crystal's layers is S–S.", "The layer was relaxed with about 14 Å of vacuum between its images, keeping its symmetry, and wasn't tested for distortions or unstable vibrations. Its cell is converged to about 0.3% by its stress, with any steps made between relaxations in fixed cells.", "The space group and the ground state are the bulk crystal's, as are the sizes of the errors in the later notes, though their warnings about the method hold for the layer too.", "The remaining notes are on the crystal's structure and ground state.", "A real form can lie above another if it is made at high pressure or temperature. DFT can also misrank two forms, as r²SCAN puts rutile above anatase, and hcp Co above bcc.", "The gap in r²SCAN+rVV10 is typically 20 to 30% too narrow, by our tests."], "caution": "Some of these results are doubtful; see the notes after them.", "values": {"exfoliation_energy_meV_per_Å2": 10.9, "exfoliation_energy_meV_per_atom": 49, "layer_band_gap_eV": 2.97, "layer_gap_is_direct": true, "layer_valence_top_at": "Γ", "layer_conduction_bottom_at": "Γ", "layer_band_gap_hse06_eV": 3.73, "layer_ionisation_energy_eV": 6.77, "layer_electron_affinity_eV": 3.8, "layer_magnetic_order": "none", "layer_thickness_between_outermost_nuclei_Å": 3.57, "layer_strain_when_freed_percent": {"least": 0.1, "greatest": 0.2}, "layer_spacing_in_the_crystal_Å": 5.72, "shortest_contact_between_layers_Å": 3.46}, "structure": {"free_layer": {"layer_group_in_its_standard_setting": "p2_1/b11", "cell": {"a": 6.729, "b": 16.162, "gamma": 90.0}, "columns": ["element", "x", "y", "height_Å"], "atoms": [["Ge", 0.4088, 0.578, -0.398], ["Ge", 0.9088, 0.922, -0.398], ["Ge", 0.4183, 0.2302, -0.375], ["Ge", 0.9183, 0.2698, -0.375], ["Ge", 0.0817, 0.7302, 0.375], ["Ge", 0.5817, 0.7698, 0.375], ["Ge", 0.0912, 0.078, 0.398], ["Ge", 0.5912, 0.422, 0.398], ["S", 0.1673, 0.2504, -1.787], ["S", 0.6673, 0.2496, -1.787], ["S", 0.4665, 0.4633, -1.563], ["S", 0.9665, 0.0367, -1.563], ["S", 0.0743, 0.8172, -1.339], ["S", 0.5743, 0.6828, -1.339], ["S", 0.0836, 0.6023, -0.438], ["S", 0.5836, 0.8977, -0.438], ["S", 0.4164, 0.1023, 0.438], ["S", 0.9164, 0.3977, 0.438], ["S", 0.4257, 0.3172, 1.339], ["S", 0.9257, 0.1828, 1.339], ["S", 0.0335, 0.9633, 1.563], ["S", 0.5335, 0.5367, 1.563], ["S", 0.3327, 0.7504, 1.787], ["S", 0.8327, 0.7496, 1.787]], "relaxed_in": "r²SCAN+rVV10"}, "bulk_crystal": {"cell": {"a": 6.719, "b": 16.123, "c": 11.445, "beta": 90.79}, "sites": [["Ge", "4e", 0.1576, 0.1527, 0.279], ["Ge", "4e", 0.1734, 0.6925, 0.7761], ["Ge", "4e", 0.329, 0.1516, 0.7208], ["Ge", "4e", 0.34, 0.5025, 0.7045], ["S", "4e", 0.0732, 0.1691, 0.5998], ["S", "4e", 0.1686, 0.6772, 0.2133], ["S", "4e", 0.1763, 0.6091, 0.622], ["S", "4e", 0.2213, 0.0364, 0.3779], ["S", "4e", 0.2727, 0.1129, 0.1053], ["S", "4e", 0.3294, 0.2442, 0.8633], ["S", "4e", 0.3332, 0.0257, 0.8005], ["S", "4e", 0.4202, 0.6677, 0.9019]], "relaxed_in": "r²SCAN+rVV10", "starting_structure": "a measured one from the Crystallography Open Database"}}, "ground_state": {"method": "r²SCAN+rVV10", "program": "dft", "energy_above_hull_meV_per_atom": 8, "magnetic_order": "none"}, "notes_on_the_results": {"notes": ["Where the edges lie is less sure than the gap, since other valleys may come close.", "In HSE06, by the DFT code, at the same positions and without spin–orbit coupling, the layer's gap is 3.73 eV, direct or nearly so. The crystal's gap in HSE06 is 3.47 eV.", "The remaining notes are on the crystal's structure and ground state.", "The crystal lies 8 meV per atom above another structure of this formula, a measured one (COD 1528803) in space group I-42d, whose strongest bonds, judged by their lengths, form a three-dimensional network."]}, "run_times": {"this_property": ["r²SCAN+rVV10 single point, 13 runs: from 35 s (24 atoms, 8 k-points, cell with vacuum) to 65 s (48 atoms, 24 k-points) on 16 vCPUs (AMD EPYC), summing to 11 min.", "r²SCAN+rVV10 relaxation in a fixed cell, 4 runs (24 atoms, 8 k-points, cell with vacuum): from 1.8 min (3 steps) to 3.5 min (7 steps) on 16 vCPUs (AMD EPYC), summing to 9.2 min.", "r²SCAN+rVV10 single point with band energies, 2 runs (24 atoms, 8 k-points, cell with vacuum): 44 s (bands at 16 k-points) and 64 s (bands at 38 k-points) on 16 vCPUs (AMD EPYC).", "HSE06 single point with band energies, 2 runs: 3.1 min (48 atoms, 4 k-points, bands at 2 k-points) and 4.8 min (24 atoms, 3 k-points, bands at 1 k-point, cell with vacuum) on 32 vCPUs (AMD EPYC).", "Together these used 10 vCPU-hours."]}}